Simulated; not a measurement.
{"material": "amorphous Si₀.₈Ta₀.₂O₁.₈N₀.₂ on 4H-SiC", "family": "amorphous insulators on GaN and silicon carbide", "design": {"channel": "4H-SiC", "host": "Si", "guest": "Ta", "share": 0.2, "nitrogen": 0.1}, "what": "one periodic stack of amorphous Si₀.₈Ta₀.₂O₁.₈N₀.₂ and 4H-SiC(0001), with two interfaces", "formula": "Ta7C120H24N9O72Si148", "method": "Quenched from the melt with the learned potential PET-MAD, and partly relaxed in r²SCAN with the channel's inner planes held. The barriers use this stack's line-up, HSE06 edges for the channel, and dielectric-dependent PBE0 edges for the vibrating glass. The channel is two mirrored halves, whose backs are capped with hydrogen and face each other across a gap.", "check_against_measurements": {"summary": "Barriers for holes were compared with 18 photoemission values from three groups, mostly of simple oxides on GaN. A change of insulator within one group's values was 0.63 eV off, against 1.03 eV for predicting no change, but among the metal oxides alone it was hardly better than predicting no change. Barriers for electrons failed the same check (1.6 eV off, no better than no change), and oxynitrides, the interface's own dipole and the other properties are unchecked.", "properties": {"barrier for holes": {"bar": "missed, with an error in a change of 0.63 eV, where 0.5 was allowed and predicting no change gives 1.03", "least_change_taken_as_resolved": "0.65 eV"}}, "failed": {"barrier for electrons": "an error in a change of 1.63 eV, against a bar of 0.50 and 1.60 for predicting no change"}}, "known_limit": "Against 12 measured cases on GaN and SiC, ten of this method's conduction edges were within about 0.8 eV, as often high as low. MgO's was about 3 eV too low, and that of an oxide of Al and Ti 1.5 eV too high. So a change in the barrier for electrons between insulators was no better than predicting none.", "caveats": ["By our own rule, a cell is partly crystallised if its cations' strongest Bragg peak is over half a perfect crystal's. Glassy ones have 0.15 to 0.4 of it, and some lie between.", "The hybrid's gaps of these glasses can miss those of real films by about 2 eV either way. Silica's is 9.9 eV against a measured 8.9 (Afanas'ev and Stesmans, 2000), and MgO's barriers on GaN are 2.3 eV for holes and 0.1 for electrons, against a measured 1.2 and 2.8 (Supardan and colleagues, 2019)."], "against_photoemission": "This very pair wasn't compared. In the check's SiO₂ on 4H-SiC, the insulator's conduction edge over the channel's valence edge is 0.13 eV above one group's measured value, and the barrier for holes is 0.88 eV above one group's measured value. Nitrogen moves the valence edge, and this design may miss by another amount.", "quench_ps": 13.8, "partly_crystallised": false, "strongest_bragg_peak_of_the_cations": 0.201, "barriers_ev": {"electrons": 0.829, "holes": 3.446}, "r2scan_gap_at_one_k_point_ev": 1.528, "largest_force_left_ev_angstrom": 0.044, "structure_from_learned_potential": {"lattice_angstrom": [[9.228, 5.328, 0.0], [-9.228, 5.328, 0.0], [0.0, 0.0, 46.135]], "sites_fractional": [["Si", 0.0044, 0.5048, 0.5924], ["Si", 0.1806, 0.8641, 0.5943], ["Si", 0.9962, 0.0023, 0.5953], ["Si", 0.1655, 0.3255, 0.5973], ["Si", 0.3339, 0.6749, 0.5956], ["Si", 0.3226, 0.1445, 0.5936], ["Si", 0.4978, 0.4969, 0.5974], ["Si", 0.6594, 0.833, 0.5948], ["Si", 0.5063, 0.006, 0.5885], ["Si", 0.6754, 0.3422, 0.595], ["Si", 0.8394, 0.6698, 0.5932], ["Si", 0.8307, 0.1679, 0.5954], ["C", 0.1701, 0.6785, 0.5821], ["C", 0.3427, 0.0026, 0.5753], ["C", 0.1657, 0.165, 0.5807], ["C", 0.3312, 0.5007, 0.5841], ["C", 0.4986, 0.8331, 0.5787], ["C", 0.4968, 0.3282, 0.5839], ["C", 0.6656, 0.6655, 0.5825], ["C", 0.8295, 0.0003, 0.5814], ["C", 0.6732, 0.1758, 0.5796], ["C", 0.8369, 0.5038, 0.5785], ["C", 0.0028, 0.8407, 0.581], ["C", 0.0029, 0.3329, 0.582], ["Si", 0.1678, 0.67, 0.5402], ["Si", 0.3341, 1.0, 0.5368], ["Si", 0.1663, 0.1666, 0.5398], ["Si", 0.3326, 0.4998, 0.5409], ["Si", 0.4992, 0.8324, 0.5387], ["Si", 0.4992, 0.3322, 0.5408], ["Si", 0.6659, 0.6661, 0.5404], ["Si", 0.8326, 0.0001, 0.5401], ["Si", 0.6687, 0.1694, 0.539], ["Si", 0.8336, 0.5003, 0.5388], ["Si", 0.0007, 0.8347, 0.5397], ["Si", 0.0006, 0.3324, 0.5402], ["C", 0.1667, 0.5, 0.5259], ["C", 0.3333, 0.8333, 0.5259], ["C", 0.1667, 1.0, 0.5259], ["C", 0.3333, 0.3333, 0.5259], ["C", 0.5, 0.6667, 0.5259], ["C", 0.5, 0.1667, 0.5259], ["C", 0.6667, 0.5, 0.5259], ["C", 0.8333, 0.8333, 0.5259], ["C", 0.6667, 1.0, 0.5259], ["C", 0.8333, 0.3333, 0.5259], ["C", 0.0, 0.6667, 0.5259], ["C", 0.0, 0.1667, 0.5259], ["Si", 0.1667, 0.5, 0.4849], ["Si", 0.3333, 0.8333, 0.4849], ["Si", 0.1667, 1.0, 0.4849], ["Si", 0.3333, 0.3333, 0.4849], ["Si", 0.5, 0.6667, 0.4849], ["Si", 0.5, 0.1667, 0.4849], ["Si", 0.6667, 0.5, 0.4849], ["Si", 0.8333, 0.8333, 0.4849], ["Si", 0.6667, 1.0, 0.4849], ["Si", 0.8333, 0.3333, 0.4849], ["Si", 0.0, 0.6667, 0.4849], ["Si", 0.0, 0.1667, 0.4849], ["C", 0.1667, 0.6667, 0.4712], ["C", 0.3333, 0.0, 0.4712], ["C", 0.1667, 0.1667, 0.4712], ["C", 0.3333, 0.5, 0.4712], ["C", 0.5, 0.8333, 0.4712], ["C", 0.5, 0.3333, 0.4712], ["C", 0.6667, 0.6667, 0.4712], ["C", 0.8333, 0.0, 0.4712], ["C", 0.6667, 0.1667, 0.4712], ["C", 0.8333, 0.5, 0.4712], ["C", 0.0, 0.8333, 0.4712], ["C", 0.0, 0.3333, 0.4712], ["Si", 0.1667, 0.6667, 0.4303], ["Si", 0.3333, 0.0, 0.4303], ["Si", 0.1667, 0.1667, 0.4303], ["Si", 0.3333, 0.5, 0.4303], ["Si", 0.5, 0.8333, 0.4303], ["Si", 0.5, 0.3333, 0.4303], ["Si", 0.6667, 0.6667, 0.4303], ["Si", 0.8333, 0.0, 0.4303], ["Si", 0.6667, 0.1667, 0.4303], ["Si", 0.8333, 0.5, 0.4303], ["Si", 0.0, 0.8333, 0.4303], ["Si", 0.0, 0.3333, 0.4303], ["C", 1.0, 0.5, 0.4168], ["C", 0.1667, 0.8333, 0.4168], ["C", 0.0, 0.0, 0.4168], ["C", 0.1667, 0.3333, 0.4168], ["C", 0.3333, 0.6667, 0.4168], ["C", 0.3333, 0.1667, 0.4168], ["C", 0.5, 0.5, 0.4168], ["C", 0.6667, 0.8333, 0.4168], ["C", 0.5, 1.0, 0.4168], ["C", 0.6667, 0.3333, 0.4168], ["C", 0.8333, 0.6667, 0.4168], ["C", 0.8333, 0.1667, 0.4168], ["Si", 1.0, 0.5, 0.3757], ["Si", 0.1667, 0.8333, 0.3757], ["Si", 0.0, 0.0, 0.3757], ["Si", 0.1667, 0.3333, 0.3757], ["Si", 0.3333, 0.6667, 0.3757], ["Si", 0.3333, 0.1667, 0.3757], ["Si", 0.5, 0.5, 0.3757], ["Si", 0.6667, 0.8333, 0.3757], ["Si", 0.5, 1.0, 0.3757], ["Si", 0.6667, 0.3333, 0.3757], ["Si", 0.8333, 0.6667, 0.3757], ["Si", 0.8333, 0.1667, 0.3757], ["C", 0.1667, 0.6667, 0.362], ["C", 0.3333, 0.0, 0.362], ["C", 0.1667, 0.1667, 0.362], ["C", 0.3333, 0.5, 0.362], ["C", 0.5, 0.8333, 0.362], ["C", 0.5, 0.3333, 0.362], ["C", 0.6667, 0.6667, 0.362], ["C", 0.8333, 0.0, 0.362], ["C", 0.6667, 0.1667, 0.362], ["C", 0.8333, 0.5, 0.362], ["C", 0.0, 0.8333, 0.362], ["C", 0.0, 0.3333, 0.362], ["H", 0.1667, 0.6667, 0.3388], ["H", 0.3333, 0.0, 0.3388], ["H", 0.1667, 0.1667, 0.3388], ["H", 0.3333, 0.5, 0.3388], ["H", 0.5, 0.8333, 0.3388], ["H", 0.5, 0.3333, 0.3388], ["H", 0.6667, 0.6667, 0.3388], ["H", 0.8333, 0.0, 0.3388], ["H", 0.6667, 0.1667, 0.3388], ["H", 0.8333, 0.5, 0.3388], ["H", 0.0, 0.8333, 0.3388], ["H", 0.0, 0.3333, 0.3388], ["Si", 0.9961, 0.5024, 0.0012], ["Si", 0.1642, 0.8347, 0.9993], ["Si", 0.0091, 0.0083, 0.9967], ["Si", 0.157, 0.3391, 0.9995], ["Si", 0.3363, 0.6739, 0.9984], ["Si", 0.334, 0.1681, 0.0001], ["Si", 0.4848, 0.4935, 0.9983], ["Si", 0.6749, 0.8414, 0.9998], ["Si", 0.501, 0.0053, 0.0002], ["Si", 0.6651, 0.3354, 0.0024], ["Si", 0.8308, 0.6687, 0.0003], ["Si", 0.8328, 0.1693, 0.0024], ["C", 0.1671, 0.6691, 0.0126], ["C", 0.3315, 0.9998, 0.0139], ["C", 0.1697, 0.1754, 0.0128], ["C", 0.3279, 0.5042, 0.0131], ["C", 0.5035, 0.8385, 0.0124], ["C", 0.4978, 0.3362, 0.0141], ["C", 0.6594, 0.6646, 0.0118], ["C", 0.8396, 0.0046, 0.0137], ["C", 0.6654, 0.1681, 0.0152], ["C", 0.8315, 0.5033, 0.0143], ["C", 0.9986, 0.8357, 0.013], ["C", 0.9963, 0.3371, 0.0154], ["Si", 0.1671, 0.6671, 0.0541], ["Si", 0.3326, 0.9997, 0.0545], ["Si", 0.1671, 0.1683, 0.0538], ["Si", 0.3324, 0.5007, 0.0541], ["Si", 0.5006, 0.8342, 0.054], ["Si", 0.4991, 0.3341, 0.0547], ["Si", 0.6648, 0.6658, 0.0538], ["Si", 0.8352, 0.0006, 0.0543], ["Si", 0.6661, 0.1665, 0.0553], ["Si", 0.8332, 0.5007, 0.055], ["Si", 0.0001, 0.8343, 0.0539], ["Si", 1.0, 0.3339, 0.0553], ["C", 0.1667, 0.5, 0.0681], ["C", 0.3333, 0.8333, 0.0681], ["C", 0.1667, 1.0, 0.0681], ["C", 0.3333, 0.3333, 0.0681], ["C", 0.5, 0.6667, 0.0681], ["C", 0.5, 0.1667, 0.0681], ["C", 0.6667, 0.5, 0.0681], ["C", 0.8333, 0.8333, 0.0681], ["C", 0.6667, 1.0, 0.0681], ["C", 0.8333, 0.3333, 0.0681], ["C", 0.0, 0.6667, 0.0681], ["C", 0.0, 0.1667, 0.0681], ["Si", 0.1667, 0.5, 0.1092], ["Si", 0.3333, 0.8333, 0.1092], ["Si", 0.1667, 1.0, 0.1092], ["Si", 0.3333, 0.3333, 0.1092], ["Si", 0.5, 0.6667, 0.1092], ["Si", 0.5, 0.1667, 0.1092], ["Si", 0.6667, 0.5, 0.1092], ["Si", 0.8333, 0.8333, 0.1092], ["Si", 0.6667, 1.0, 0.1092], ["Si", 0.8333, 0.3333, 0.1092], ["Si", 0.0, 0.6667, 0.1092], ["Si", 0.0, 0.1667, 0.1092], ["C", 0.1667, 0.6667, 0.1228], ["C", 0.3333, 0.0, 0.1228], ["C", 0.1667, 0.1667, 0.1228], ["C", 0.3333, 0.5, 0.1228], ["C", 0.5, 0.8333, 0.1228], ["C", 0.5, 0.3333, 0.1228], ["C", 0.6667, 0.6667, 0.1228], ["C", 0.8333, 0.0, 0.1228], ["C", 0.6667, 0.1667, 0.1228], ["C", 0.8333, 0.5, 0.1228], ["C", 0.0, 0.8333, 0.1228], ["C", 0.0, 0.3333, 0.1228], ["Si", 0.1667, 0.6667, 0.1637], ["Si", 0.3333, 0.0, 0.1637], ["Si", 0.1667, 0.1667, 0.1637], ["Si", 0.3333, 0.5, 0.1637], ["Si", 0.5, 0.8333, 0.1637], ["Si", 0.5, 0.3333, 0.1637], ["Si", 0.6667, 0.6667, 0.1637], ["Si", 0.8333, 0.0, 0.1637], ["Si", 0.6667, 0.1667, 0.1637], ["Si", 0.8333, 0.5, 0.1637], ["Si", 0.0, 0.8333, 0.1637], ["Si", 0.0, 0.3333, 0.1637], ["C", 1.0, 0.5, 0.1773], ["C", 0.1667, 0.8333, 0.1773], ["C", 0.0, 0.0, 0.1773], ["C", 0.1667, 0.3333, 0.1773], ["C", 0.3333, 0.6667, 0.1773], ["C", 0.3333, 0.1667, 0.1773], ["C", 0.5, 0.5, 0.1773], ["C", 0.6667, 0.8333, 0.1773], ["C", 0.5, 1.0, 0.1773], ["C", 0.6667, 0.3333, 0.1773], ["C", 0.8333, 0.6667, 0.1773], ["C", 0.8333, 0.1667, 0.1773], ["Si", 1.0, 0.5, 0.2183], ["Si", 0.1667, 0.8333, 0.2183], ["Si", 0.0, 0.0, 0.2183], ["Si", 0.1667, 0.3333, 0.2183], ["Si", 0.3333, 0.6667, 0.2183], ["Si", 0.3333, 0.1667, 0.2183], ["Si", 0.5, 0.5, 0.2183], ["Si", 0.6667, 0.8333, 0.2183], ["Si", 0.5, 1.0, 0.2183], ["Si", 0.6667, 0.3333, 0.2183], ["Si", 0.8333, 0.6667, 0.2183], ["Si", 0.8333, 0.1667, 0.2183], ["C", 0.1667, 0.6667, 0.232], ["C", 0.3333, 0.0, 0.232], ["C", 0.1667, 0.1667, 0.232], ["C", 0.3333, 0.5, 0.232], ["C", 0.5, 0.8333, 0.232], ["C", 0.5, 0.3333, 0.232], ["C", 0.6667, 0.6667, 0.232], ["C", 0.8333, 0.0, 0.232], ["C", 0.6667, 0.1667, 0.232], ["C", 0.8333, 0.5, 0.232], ["C", 0.0, 0.8333, 0.232], ["C", 0.0, 0.3333, 0.232], ["H", 0.1667, 0.6667, 0.2552], ["H", 0.3333, 0.0, 0.2552], ["H", 0.1667, 0.1667, 0.2552], ["H", 0.3333, 0.5, 0.2552], ["H", 0.5, 0.8333, 0.2552], ["H", 0.5, 0.3333, 0.2552], ["H", 0.6667, 0.6667, 0.2552], ["H", 0.8333, 0.0, 0.2552], ["H", 0.6667, 0.1667, 0.2552], ["H", 0.8333, 0.5, 0.2552], ["H", 0.0, 0.8333, 0.2552], ["H", 0.0, 0.3333, 0.2552], ["O", 0.8117, 0.1637, 0.6308], ["N", 0.4448, 0.1919, 0.7117], ["O", 0.7604, 0.4905, 0.8099], ["O", 0.9503, 0.1522, 0.6745], ["O", 0.9745, 0.484, 0.9656], ["N", 0.8687, 0.314, 0.9171], ["Ta", 0.8116, 0.5896, 0.7027], ["Si", 0.5125, 0.1763, 0.9516], ["N", 0.9191, 0.5659, 0.6762], ["Si", 0.3075, 0.0631, 0.6562], ["O", 0.9478, 0.0605, 0.7334], ["N", 0.0397, 0.0194, 0.9613], ["Si", 0.7387, 0.8903, 0.9311], ["O", 0.7283, 0.2268, 0.6813], ["N", 0.1329, 0.3593, 0.962], ["N", 0.6714, 0.5666, 0.7568], ["O", 0.1205, 0.0583, 0.7835], ["Si", 0.828, 0.6614, 0.9307], ["O", 0.9592, 0.8516, 0.8245], ["Si", 0.3626, 0.9234, 0.8178], ["O", 0.4446, 0.2341, 0.652], ["O", 0.091, 0.7836, 0.7845], ["O", 0.4428, 0.4689, 0.8705], ["Si", 0.2856, 0.3978, 0.9422], ["O", 0.7624, 0.7606, 0.9188], ["Si", 0.0323, 0.2349, 0.8424], ["O", 0.4212, 0.7115, 0.8776], ["O", 0.9251, 0.0699, 0.8335], ["O", 0.6235, 0.8349, 0.6289], ["O", 0.1665, 0.8226, 0.9641], ["Si", 0.0671, 0.7895, 0.7498], ["O", 0.2414, 0.2519, 0.9241], ["O", 0.4263, 0.9939, 0.7864], ["O", 0.6341, 0.4909, 0.6804], ["O", 0.2004, 0.2736, 0.8387], ["O", 0.6658, 0.7219, 0.8559], ["O", 0.5873, 0.0852, 0.7303], ["O", 0.341, 0.7061, 0.6313], ["O", 0.9571, 0.8527, 0.7505], ["O", 0.6954, 0.2022, 0.8243], ["Ta", 0.6516, 0.3448, 0.8341], ["Si", 0.0848, 0.1411, 0.756], ["O", 0.433, 0.4622, 0.9633], ["O", 0.568, 0.211, 0.918], ["O", 0.004, 0.2483, 0.8762], ["Ta", 0.3861, 0.721, 0.9212], ["O", 0.8588, 0.6607, 0.6281], ["Si", 0.3671, 0.3863, 0.8405], ["O", 0.3637, 0.3781, 0.6866], ["O", 0.9029, 0.4024, 0.7748], ["O", 0.7372, 0.4967, 0.9195], ["O", 0.707, 0.8634, 0.9652], ["O", 0.9968, 0.5032, 0.6275], ["Si", 0.3495, 0.633, 0.7984], ["Si", 0.302, 0.222, 0.7033], ["O", 0.1562, 0.2873, 0.6329], ["O", 0.7172, 0.1031, 0.8754], ["Si", 0.6221, 0.2224, 0.7071], ["Si", 0.4922, 0.6354, 0.861], ["O", 0.6483, 0.3176, 0.9673], ["Si", 0.6312, 0.6965, 0.7642], ["O", 0.6939, 0.8238, 0.74], ["O", 0.008, 0.3439, 0.8222], ["O", 0.8531, 0.0448, 0.9162], ["O", 0.234, 0.913, 0.7391], ["O", 0.4624, 0.3203, 0.828], ["O", 0.655, 0.9704, 0.675], ["Si", 0.1928, 0.1014, 0.9425], ["O", 0.515, 0.0179, 0.6241], ["Ta", 0.7374, 0.4379, 0.7648], ["O", 0.56, 0.264, 0.7703], ["Ta", 0.4276, 0.076, 0.7491], ["O", 0.0578, 0.2609, 0.7717], ["N", 0.2408, 0.0079, 0.6222], ["O", 0.9844, 0.0096, 0.6308], ["O", 0.4669, 0.6609, 0.7736], ["N", 0.3514, 0.1601, 0.9631], ["O", 0.7215, 0.7788, 0.7938], ["Si", 0.635, 0.0555, 0.8447], ["O", 0.8259, 0.6604, 0.9653], ["O", 0.2008, 0.9927, 0.9183], ["O", 0.51, 0.0303, 0.9646], ["O", 0.4643, 0.0028, 0.8461], ["O", 0.7151, 0.3795, 0.6298], ["Si", 0.0724, 0.1394, 0.6544], ["O", 0.4008, 0.5562, 0.8269], ["Si", 0.1487, 0.8311, 0.9294], ["Ta", 0.79, 0.8666, 0.8285], ["O", 0.7123, 0.3682, 0.8725], ["O", 0.8421, 0.1895, 0.9673], ["O", 0.3623, 0.9517, 0.6689], ["O", 0.9885, 0.7206, 0.9182], ["O", 0.7302, 0.38, 0.7233], ["Si", 0.8679, 0.5226, 0.6421], ["O", 0.3431, 0.7615, 0.8154], ["O", 0.2292, 0.211, 0.7353], ["O", 0.9645, 0.6323, 0.7353], ["O", 0.1921, 0.5274, 0.7861], ["N", 0.1872, 0.1012, 0.6763], ["Si", 0.4863, 0.4003, 0.6621], ["O", 0.2555, 0.7829, 0.9139], ["O", 0.3161, 0.5207, 0.9183], ["O", 0.8508, 0.7906, 0.7], ["O", 0.2329, 0.9563, 0.8245], ["O", 0.581, 0.8639, 0.9204], ["Si", 0.8594, 0.8855, 0.7282], ["Si", 0.0974, 0.9173, 0.8031], ["Si", 0.0315, 0.3825, 0.7873], ["O", 0.6489, 0.9326, 0.8282], ["Si", 0.96, 0.3378, 0.9509], ["O", 0.3562, 0.6949, 0.9626], ["Ta", 0.486, 0.8793, 0.6508], ["Si", 0.86, 0.1738, 0.8964], ["O", 0.4915, 0.4897, 0.6331], ["Si", 0.7914, 0.1299, 0.6654], ["Si", 0.7263, 0.349, 0.9085]]}, "structure_after_r2scan": {"lattice_angstrom": [[9.228, 5.328, 0.0], [-9.228, 5.328, 0.0], [0.0, 0.0, 46.135]], "sites_fractional": [["Si", 0.004, 0.5005, 0.5921], ["Si", 0.1788, 0.8575, 0.5936], ["Si", 0.995, 0.9973, 0.5947], ["Si", 0.1643, 0.3207, 0.5973], ["Si", 0.3329, 0.6695, 0.595], ["Si", 0.3221, 0.1402, 0.5933], ["Si", 0.4975, 0.4925, 0.5976], ["Si", 0.6588, 0.8285, 0.5943], ["Si", 0.5051, 0.0012, 0.5885], ["Si", 0.6743, 0.3374, 0.5945], ["Si", 0.8385, 0.6655, 0.5933], ["Si", 0.8297, 0.1633, 0.595], ["C", 0.1693, 0.6741, 0.5817], ["C", 0.3424, 0.9987, 0.5751], ["C", 0.1651, 0.1611, 0.5806], ["C", 0.331, 0.4963, 0.5842], ["C", 0.4978, 0.8294, 0.5784], ["C", 0.4962, 0.3247, 0.5838], ["C", 0.6652, 0.6614, 0.5826], ["C", 0.8288, 0.9966, 0.5812], ["C", 0.6719, 0.1713, 0.5796], ["C", 0.8363, 0.5001, 0.5785], ["C", 0.0009, 0.8357, 0.5807], ["C", 0.0021, 0.3289, 0.5819], ["Si", 0.1677, 0.6695, 0.5399], ["Si", 0.3345, 0.9997, 0.5367], ["Si", 0.1663, 0.166, 0.5397], ["Si", 0.3326, 0.499, 0.5409], ["Si", 0.4991, 0.8319, 0.5386], ["Si", 0.4989, 0.3313, 0.5407], ["Si", 0.6659, 0.6653, 0.5404], ["Si", 0.8324, 0.9994, 0.5399], ["Si", 0.6684, 0.1686, 0.539], ["Si", 0.8335, 0.4999, 0.5388], ["Si", 0.0002, 0.8337, 0.5396], ["Si", 0.0004, 0.3316, 0.5401], ["C", 0.1667, 0.5, 0.5259], ["C", 0.3333, 0.8333, 0.5259], ["C", 0.1667, 1.0, 0.5259], ["C", 0.3333, 0.3333, 0.5259], ["C", 0.5, 0.6667, 0.5259], ["C", 0.5, 0.1667, 0.5259], ["C", 0.6667, 0.5, 0.5259], ["C", 0.8333, 0.8333, 0.5259], ["C", 0.6667, 1.0, 0.5259], ["C", 0.8333, 0.3333, 0.5259], ["C", 0.0, 0.6667, 0.5259], ["C", 0.0, 0.1667, 0.5259], ["Si", 0.1667, 0.5, 0.4849], ["Si", 0.3333, 0.8333, 0.4849], ["Si", 0.1667, 1.0, 0.4849], ["Si", 0.3333, 0.3333, 0.4849], ["Si", 0.5, 0.6667, 0.4849], ["Si", 0.5, 0.1667, 0.4849], ["Si", 0.6667, 0.5, 0.4849], ["Si", 0.8333, 0.8333, 0.4849], ["Si", 0.6667, 1.0, 0.4849], ["Si", 0.8333, 0.3333, 0.4849], ["Si", 0.0, 0.6667, 0.4849], ["Si", 0.0, 0.1667, 0.4849], ["C", 0.1667, 0.6667, 0.4712], ["C", 0.3333, 0.0, 0.4712], ["C", 0.1667, 0.1667, 0.4712], ["C", 0.3333, 0.5, 0.4712], ["C", 0.5, 0.8333, 0.4712], ["C", 0.5, 0.3333, 0.4712], ["C", 0.6667, 0.6667, 0.4712], ["C", 0.8333, 0.0, 0.4712], ["C", 0.6667, 0.1667, 0.4712], ["C", 0.8333, 0.5, 0.4712], ["C", 0.0, 0.8333, 0.4712], ["C", 0.0, 0.3333, 0.4712], ["Si", 0.1667, 0.6667, 0.4303], ["Si", 0.3333, 0.0, 0.4303], ["Si", 0.1667, 0.1667, 0.4303], ["Si", 0.3333, 0.5, 0.4303], ["Si", 0.5, 0.8333, 0.4303], ["Si", 0.5, 0.3333, 0.4303], ["Si", 0.6667, 0.6667, 0.4303], ["Si", 0.8333, 0.0, 0.4303], ["Si", 0.6667, 0.1667, 0.4303], ["Si", 0.8333, 0.5, 0.4303], ["Si", 0.0, 0.8333, 0.4303], ["Si", 0.0, 0.3333, 0.4303], ["C", 1.0, 0.5, 0.4168], ["C", 0.1667, 0.8333, 0.4168], ["C", 0.0, 0.0, 0.4168], ["C", 0.1667, 0.3333, 0.4168], ["C", 0.3333, 0.6667, 0.4168], ["C", 0.3333, 0.1667, 0.4168], ["C", 0.5, 0.5, 0.4168], ["C", 0.6667, 0.8333, 0.4168], ["C", 0.5, 1.0, 0.4168], ["C", 0.6667, 0.3333, 0.4168], ["C", 0.8333, 0.6667, 0.4168], ["C", 0.8333, 0.1667, 0.4168], ["Si", 1.0, 0.5, 0.3757], ["Si", 0.1667, 0.8333, 0.3757], ["Si", 0.0, 0.0, 0.3757], ["Si", 0.1667, 0.3333, 0.3757], ["Si", 0.3333, 0.6667, 0.3757], ["Si", 0.3333, 0.1667, 0.3757], ["Si", 0.5, 0.5, 0.3757], ["Si", 0.6667, 0.8333, 0.3757], ["Si", 0.5, 1.0, 0.3757], ["Si", 0.6667, 0.3333, 0.3757], ["Si", 0.8333, 0.6667, 0.3757], ["Si", 0.8333, 0.1667, 0.3757], ["C", 0.1667, 0.6667, 0.362], ["C", 0.3333, 0.0, 0.362], ["C", 0.1667, 0.1667, 0.362], ["C", 0.3333, 0.5, 0.362], ["C", 0.5, 0.8333, 0.362], ["C", 0.5, 0.3333, 0.362], ["C", 0.6667, 0.6667, 0.362], ["C", 0.8333, 0.0, 0.362], ["C", 0.6667, 0.1667, 0.362], ["C", 0.8333, 0.5, 0.362], ["C", 0.0, 0.8333, 0.362], ["C", 0.0, 0.3333, 0.362], ["H", 0.1667, 0.6667, 0.3388], ["H", 0.3333, 0.0, 0.3388], ["H", 0.1667, 0.1667, 0.3388], ["H", 0.3333, 0.5, 0.3388], ["H", 0.5, 0.8333, 0.3388], ["H", 0.5, 0.3333, 0.3388], ["H", 0.6667, 0.6667, 0.3388], ["H", 0.8333, 0.0, 0.3388], ["H", 0.6667, 0.1667, 0.3388], ["H", 0.8333, 0.5, 0.3388], ["H", 0.0, 0.8333, 0.3388], ["H", 0.0, 0.3333, 0.3388], ["Si", 0.9951, 0.5001, 0.0013], ["Si", 0.164, 0.8323, 0.9994], ["Si", 0.0086, 0.0057, 0.9968], ["Si", 0.1571, 0.3369, 0.9999], ["Si", 0.3358, 0.6719, 0.9988], ["Si", 0.334, 0.166, 0.0002], ["Si", 0.4853, 0.4921, 0.9986], ["Si", 0.6738, 0.8392, 0.0001], ["Si", 0.5006, 0.0036, 0.0003], ["Si", 0.665, 0.334, 0.0024], ["Si", 0.8305, 0.6669, 0.0005], ["Si", 0.8319, 0.167, 0.0027], ["C", 0.1664, 0.667, 0.0126], ["C", 0.3308, 0.9976, 0.0138], ["C", 0.1693, 0.1733, 0.0128], ["C", 0.3281, 0.5027, 0.0132], ["C", 0.5031, 0.837, 0.0124], ["C", 0.4979, 0.3347, 0.014], ["C", 0.6595, 0.6633, 0.0118], ["C", 0.8386, 0.0026, 0.0136], ["C", 0.6652, 0.1668, 0.0151], ["C", 0.8311, 0.5018, 0.0143], ["C", 0.9985, 0.8338, 0.0129], ["C", 0.9959, 0.3352, 0.0155], ["Si", 0.1668, 0.6665, 0.0542], ["Si", 0.3325, 0.9992, 0.0545], ["Si", 0.1671, 0.1679, 0.0539], ["Si", 0.3323, 0.5004, 0.0543], ["Si", 0.5006, 0.8341, 0.0541], ["Si", 0.4991, 0.3338, 0.0547], ["Si", 0.6647, 0.6654, 0.0539], ["Si", 0.8351, 0.0003, 0.0544], ["Si", 0.6661, 0.1662, 0.0553], ["Si", 0.833, 0.5003, 0.055], ["Si", 1.0, 0.8339, 0.054], ["Si", 0.9998, 0.3337, 0.0554], ["C", 0.1667, 0.5, 0.0681], ["C", 0.3333, 0.8333, 0.0681], ["C", 0.1667, 1.0, 0.0681], ["C", 0.3333, 0.3333, 0.0681], ["C", 0.5, 0.6667, 0.0681], ["C", 0.5, 0.1667, 0.0681], ["C", 0.6667, 0.5, 0.0681], ["C", 0.8333, 0.8333, 0.0681], ["C", 0.6667, 1.0, 0.0681], ["C", 0.8333, 0.3333, 0.0681], ["C", 0.0, 0.6667, 0.0681], ["C", 0.0, 0.1667, 0.0681], ["Si", 0.1667, 0.5, 0.1092], ["Si", 0.3333, 0.8333, 0.1092], ["Si", 0.1667, 1.0, 0.1092], ["Si", 0.3333, 0.3333, 0.1092], ["Si", 0.5, 0.6667, 0.1092], ["Si", 0.5, 0.1667, 0.1092], ["Si", 0.6667, 0.5, 0.1092], ["Si", 0.8333, 0.8333, 0.1092], ["Si", 0.6667, 1.0, 0.1092], ["Si", 0.8333, 0.3333, 0.1092], ["Si", 0.0, 0.6667, 0.1092], ["Si", 0.0, 0.1667, 0.1092], ["C", 0.1667, 0.6667, 0.1228], ["C", 0.3333, 0.0, 0.1228], ["C", 0.1667, 0.1667, 0.1228], ["C", 0.3333, 0.5, 0.1228], ["C", 0.5, 0.8333, 0.1228], ["C", 0.5, 0.3333, 0.1228], ["C", 0.6667, 0.6667, 0.1228], ["C", 0.8333, 0.0, 0.1228], ["C", 0.6667, 0.1667, 0.1228], ["C", 0.8333, 0.5, 0.1228], ["C", 0.0, 0.8333, 0.1228], ["C", 0.0, 0.3333, 0.1228], ["Si", 0.1667, 0.6667, 0.1637], ["Si", 0.3333, 0.0, 0.1637], ["Si", 0.1667, 0.1667, 0.1637], ["Si", 0.3333, 0.5, 0.1637], ["Si", 0.5, 0.8333, 0.1637], ["Si", 0.5, 0.3333, 0.1637], ["Si", 0.6667, 0.6667, 0.1637], ["Si", 0.8333, 0.0, 0.1637], ["Si", 0.6667, 0.1667, 0.1637], ["Si", 0.8333, 0.5, 0.1637], ["Si", 0.0, 0.8333, 0.1637], ["Si", 0.0, 0.3333, 0.1637], ["C", 1.0, 0.5, 0.1773], ["C", 0.1667, 0.8333, 0.1773], ["C", 0.0, 0.0, 0.1773], ["C", 0.1667, 0.3333, 0.1773], ["C", 0.3333, 0.6667, 0.1773], ["C", 0.3333, 0.1667, 0.1773], ["C", 0.5, 0.5, 0.1773], ["C", 0.6667, 0.8333, 0.1773], ["C", 0.5, 1.0, 0.1773], ["C", 0.6667, 0.3333, 0.1773], ["C", 0.8333, 0.6667, 0.1773], ["C", 0.8333, 0.1667, 0.1773], ["Si", 1.0, 0.5, 0.2183], ["Si", 0.1667, 0.8333, 0.2183], ["Si", 0.0, 0.0, 0.2183], ["Si", 0.1667, 0.3333, 0.2183], ["Si", 0.3333, 0.6667, 0.2183], ["Si", 0.3333, 0.1667, 0.2183], ["Si", 0.5, 0.5, 0.2183], ["Si", 0.6667, 0.8333, 0.2183], ["Si", 0.5, 1.0, 0.2183], ["Si", 0.6667, 0.3333, 0.2183], ["Si", 0.8333, 0.6667, 0.2183], ["Si", 0.8333, 0.1667, 0.2183], ["C", 0.1667, 0.6667, 0.232], ["C", 0.3333, 0.0, 0.232], ["C", 0.1667, 0.1667, 0.232], ["C", 0.3333, 0.5, 0.232], ["C", 0.5, 0.8333, 0.232], ["C", 0.5, 0.3333, 0.232], ["C", 0.6667, 0.6667, 0.232], ["C", 0.8333, 0.0, 0.232], ["C", 0.6667, 0.1667, 0.232], ["C", 0.8333, 0.5, 0.232], ["C", 0.0, 0.8333, 0.232], ["C", 0.0, 0.3333, 0.232], ["H", 0.1667, 0.6667, 0.2552], ["H", 0.3333, 0.0, 0.2552], ["H", 0.1667, 0.1667, 0.2552], ["H", 0.3333, 0.5, 0.2552], ["H", 0.5, 0.8333, 0.2552], ["H", 0.5, 0.3333, 0.2552], ["H", 0.6667, 0.6667, 0.2552], ["H", 0.8333, 0.0, 0.2552], ["H", 0.6667, 0.1667, 0.2552], ["H", 0.8333, 0.5, 0.2552], ["H", 0.0, 0.8333, 0.2552], ["H", 0.0, 0.3333, 0.2552], ["O", 0.8114, 0.1553, 0.6305], ["N", 0.4416, 0.17, 0.7108], ["O", 0.7639, 0.4713, 0.8094], ["O", 0.9482, 0.1404, 0.6743], ["O", 0.9732, 0.4797, 0.9656], ["N", 0.8697, 0.3086, 0.9176], ["Ta", 0.806, 0.5601, 0.7033], ["Si", 0.5126, 0.1742, 0.9517], ["N", 0.9149, 0.5463, 0.676], ["Si", 0.3027, 0.0496, 0.6555], ["O", 0.9509, 0.0237, 0.7343], ["N", 0.0394, 0.0161, 0.9612], ["Si", 0.7373, 0.8831, 0.9315], ["O", 0.7223, 0.2091, 0.6807], ["N", 0.134, 0.357, 0.9622], ["N", 0.6658, 0.5342, 0.7582], ["O", 0.1275, 0.0269, 0.7834], ["Si", 0.8304, 0.658, 0.9312], ["O", 0.9491, 0.8138, 0.8212], ["Si", 0.3624, 0.8917, 0.8172], ["O", 0.4402, 0.2212, 0.6512], ["O", 0.0975, 0.7508, 0.7844], ["O", 0.4391, 0.4477, 0.8735], ["Si", 0.286, 0.3937, 0.9427], ["O", 0.7645, 0.7562, 0.9189], ["Si", 0.029, 0.1944, 0.8465], ["O", 0.4149, 0.6957, 0.8772], ["O", 0.9394, 0.0212, 0.8459], ["O", 0.62, 0.8254, 0.6283], ["O", 0.1678, 0.8198, 0.964], ["Si", 0.0625, 0.7562, 0.7503], ["O", 0.2417, 0.2486, 0.9242], ["O", 0.4173, 0.9658, 0.7854], ["O", 0.6306, 0.4699, 0.6808], ["O", 0.1999, 0.2498, 0.8408], ["O", 0.6597, 0.7001, 0.8583], ["O", 0.5772, 0.059, 0.7298], ["O", 0.3383, 0.6977, 0.6308], ["O", 0.945, 0.8106, 0.7542], ["O", 0.6797, 0.1854, 0.8243], ["Ta", 0.6568, 0.337, 0.836], ["Si", 0.0878, 0.109, 0.7566], ["O", 0.4335, 0.46, 0.9635], ["O", 0.5693, 0.2082, 0.918], ["O", 0.0083, 0.2428, 0.8783], ["Ta", 0.3841, 0.7151, 0.9218], ["O", 0.8574, 0.6536, 0.6283], ["Si", 0.3654, 0.3627, 0.8437], ["O", 0.3629, 0.3621, 0.6874], ["O", 0.8958, 0.3612, 0.776], ["O", 0.7386, 0.4939, 0.9195], ["O", 0.7027, 0.8574, 0.9653], ["O", 0.9982, 0.5009, 0.6272], ["Si", 0.3415, 0.5926, 0.7998], ["Si", 0.301, 0.2032, 0.7029], ["O", 0.1544, 0.2794, 0.6329], ["O", 0.7218, 0.097, 0.8747], ["Si", 0.6161, 0.1988, 0.7068], ["Si", 0.4855, 0.613, 0.8635], ["O", 0.6485, 0.3157, 0.9671], ["Si", 0.6211, 0.6603, 0.767], ["O", 0.6892, 0.7925, 0.7436], ["O", 0.9759, 0.2664, 0.8221], ["O", 0.8505, 0.0379, 0.9168], ["O", 0.2239, 0.8838, 0.738], ["O", 0.4644, 0.303, 0.8304], ["O", 0.6539, 0.956, 0.6744], ["Si", 0.1929, 0.098, 0.9426], ["O", 0.514, 0.0088, 0.6242], ["Ta", 0.7347, 0.408, 0.7656], ["O", 0.5533, 0.237, 0.7695], ["Ta", 0.4183, 0.0514, 0.7485], ["O", 0.0559, 0.2256, 0.7715], ["N", 0.2391, 0.9982, 0.6215], ["O", 0.9838, 0.0015, 0.6303], ["O", 0.4491, 0.6096, 0.7736], ["N", 0.3522, 0.1585, 0.9629], ["O", 0.6946, 0.7335, 0.7981], ["Si", 0.6425, 0.0417, 0.8439], ["O", 0.8263, 0.6575, 0.9655], ["O", 0.2018, 0.9898, 0.9183], ["O", 0.5101, 0.0282, 0.9644], ["O", 0.4685, 0.9641, 0.845], ["O", 0.7145, 0.3716, 0.6295], ["Si", 0.0711, 0.1302, 0.6539], ["O", 0.3997, 0.5292, 0.8289], ["Si", 0.1508, 0.8285, 0.9295], ["Ta", 0.7887, 0.837, 0.831], ["O", 0.7258, 0.3651, 0.8735], ["O", 0.8427, 0.1854, 0.9674], ["O", 0.3583, 0.9396, 0.6684], ["O", 0.9903, 0.717, 0.9183], ["O", 0.7272, 0.3536, 0.7236], ["Si", 0.8664, 0.5145, 0.6415], ["O", 0.3478, 0.733, 0.8136], ["O", 0.2321, 0.1831, 0.7359], ["O", 0.9585, 0.5981, 0.7362], ["O", 0.178, 0.4797, 0.7924], ["N", 0.184, 0.0886, 0.6757], ["Si", 0.4831, 0.3861, 0.6619], ["O", 0.2555, 0.7788, 0.9134], ["O", 0.316, 0.5158, 0.9185], ["O", 0.8461, 0.761, 0.7026], ["O", 0.2286, 0.9173, 0.8254], ["O", 0.5803, 0.8526, 0.9193], ["Si", 0.8529, 0.849, 0.7315], ["Si", 0.0972, 0.8817, 0.803], ["Si", 0.0187, 0.334, 0.7893], ["O", 0.6858, 0.9415, 0.8258], ["Si", 0.9618, 0.3338, 0.9516], ["O", 0.3555, 0.6921, 0.9627], ["Ta", 0.4825, 0.8678, 0.6504], ["Si", 0.86, 0.1676, 0.8973], ["O", 0.4908, 0.4805, 0.6336], ["Si", 0.789, 0.1155, 0.6648], ["Si", 0.7301, 0.3458, 0.9098]]}, "definitions": "The barrier for holes is the channel's valence edge less the insulator's, and that for electrons is the insulator's conduction edge less the channel's. By our own rule, the glass's valence edge passes over one filled level for every 20 anions, which in oxides usually puts it 0.2 to 0.7 eV under the highest, and with nitrogen can put it further. Its conduction edge passes over up to as many empty levels that are spread over fewer than ten atoms.", "run_times": ["r²SCAN and HSE06 on the channel's crystal (8 atoms): 8 s on 16 vCPUs (Intel Xeon).", "melt, quench and vibrations of the glass with PET-MAD, 6 runs (120 atoms): 2,368 to 2,620 s each on 4 vCPUs (AMD EPYC).", "r²SCAN relaxation of the glass in the DFT code, 6 runs (120 atoms): 159 to 442 s each on 16 vCPUs (AMD EPYC, Intel Xeon).", "levels of the glass in the DFT code, once with HSE06 and twice with dielectric-dependent PBE0, 6 runs (120 atoms): 275 to 693 s each on 16 vCPUs (AMD EPYC, Intel Xeon).", "melt and quench of the insulator on the channel with PET-MAD, 10 runs (284 atoms): 1,143 to 1,599 s each on 16 vCPUs (AMD EPYC).", "r²SCAN relaxation of the stack in the DFT code, 10 runs (380 atoms): 215 to 979 s each on 16 vCPUs (Intel Xeon)."]}